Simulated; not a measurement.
{"material": "amorphous In₄₄Zn₃₇Si₁₉ oxide", "family": "amorphous oxide semiconductors", "design": {"base": "In", "second": "Zn", "second_percent": 37, "third": "Si", "third_percent": 19, "fourth": null, "fourth_percent": 0}, "nominal_atomic_percent": {"In": 18.26, "O": 58.51, "Si": 7.88, "Zn": 15.35}, "method": "One cell of this glass, which learned potentials quenched from the melt and DFT then relaxed. One cell's values scatter about the glass's. Springs kept the hot anions from pairing. So fast a quench leaves more disorder than a real glass has, and the composition may really crystallise or unmix. VASP then calculated the cells in r²SCAN+rVV10 at one k-point, without spin. A cell counts as relaxed if no force is over 0.15 eV/Å. A learned potential proposes how the ions follow a strain or a field, and directions in which it slides are pinned. That can leave one cell's modulus a fifth too high. The moduli are Voigt's averages, an upper bound. Neighbours are counted within 1.32 times the cation's usual distance to its three nearest anions, and their means are over the cations. The mean bond length averages each kind of bond's median. The formation energy is from the elements' crystals and molecules, whose runs had their own cutoff and k-meshes, with no correction. The electrons' responses are plain r²SCAN's. ε∞ is from our DFT code, by perturbation theory on a 3×3×3 mesh, with the cells as VASP had relaxed them. The ions' part of κ is VASP's, with Born charges from a finite field at one k-point. The spectrum is VASP's, of independent electrons on a 3×3×3 mesh, with the empty bands raised by HSE06's shift. Tauc's line is fitted where α is 30,000 to 200,000 per cm, and no gap is given where it ends well below the cells' lowest transitions. The index is at 633 nm, from our DFT code's ε∞, with that spectrum's dispersion.", "check_against_measurements": {"summary": "Against measurements on dense films and bulk glasses of oxides and oxynitrides, this method's mean error, and its root-mean-square error in a change, were: density 1% low and 5% (45 cases); Young's modulus 18% low and 21% (29 cases); index 1% high and 3% (34 cases); dielectric constant κ 3% low and 37% (76 cases); Tauc gap 13% low and 23% (31 cases, and 1 with no value). Over amorphous materials of all sorts, they were 1% high and 2% for 50 bond lengths, and 1% high and 13% for 53 coordination numbers. No formation energy or thermal conductivity was compared. Those cases had ε∞ from VASP's finite field at one k-point, so the index and κ with our DFT code's ε∞ haven't been compared with measurements.", "properties": {"density": {"bar": "met", "least_change_taken_as_resolved": "12%"}, "Young's modulus": {"bar": "missed, with an error in a change of 21% (23% among films), against a bar of 11% and 64% for predicting no change", "least_change_taken_as_resolved": "26%"}, "refractive index": {"bar": "missed, with an error in a change of 4.1% among films, against a bar of 3.5% and 19% for predicting no change", "least_change_taken_as_resolved": "7%"}, "dielectric constant κ": {"bar": "missed, with an error in a change of 37% (45% among films), against a bar of 15% and 90% for predicting no change", "least_change_taken_as_resolved": "57%"}, "mean bond length": {"bar": "missed, with an error in a change of 2.7% among films, against a bar of 2% and 22% for predicting no change", "least_change_taken_as_resolved": "4%"}, "mean coordination number": {"bar": "missed, with an error in a change of 13% (15% among films), against a bar of 10% and 69% for predicting no change", "least_change_taken_as_resolved": "17%"}}}, "atoms_in_the_cell": {"In": 18, "O": 58, "Si": 8, "Zn": 15}, "density_g_per_cm3": 5.475, "youngs_modulus_gpa": 96.402, "mean_coordination": 4.805, "mean_bond_length_angstrom": 2.011, "formation_energy_ev_per_atom": -1.995, "static_dielectric_constant": 11.266, "refractive_index": 1.963, "bulk_modulus_gpa": 104.207, "shear_modulus_gpa": 35.815, "electronic_dielectric_constant": 3.709, "hse06_gap_between_levels_at_gamma_ev": 2.959, "failures": [], "structure_from_the_learned_potential": {"cubic_cell_side_angstrom": 10.862, "positions_angstrom": {"In": [[6.601, 7.336, 4.738], [8.167, 2.528, 3.018], [9.329, 5.206, 5.49], [9.801, 9.166, 5.659], [0.656, 4.462, 7.69], [5.367, 5.828, 10.05], [6.994, 10.842, 5.479], [8.023, 8.133, 0.022], [10.671, 3.495, 1.073], [5.387, 2.18, 0.462], [0.083, 9.129, 1.403], [3.592, 3.2, 6.426], [4.139, 9.328, 4.64], [1.301, 3.137, 4.185], [3.241, 4.499, 1.196], [8.669, 6.87, 7.972], [9.588, 2.08, 6.191], [1.748, 0.074, 6.55]], "O": [[5.078, 5.946, 5.295], [4.898, 9.391, 8.909], [7.891, 8.982, 4.727], [8.825, 4.392, 1.834], [2.273, 10.088, 4.718], [5.842, 2.881, 3.634], [7.31, 1.834, 1.193], [5.209, 0.336, 4.393], [4.248, 0.339, 10.528], [4.112, 8.776, 0.626], [7.305, 5.901, 3.275], [10.559, 9.451, 3.704], [8.511, 3.344, 4.923], [8.206, 0.648, 3.888], [5.388, 4.275, 0.859], [9.999, 5.92, 3.618], [4.117, 5.717, 2.89], [2.906, 7.36, 4.674], [0.266, 9.714, 7.348], [5.77, 2.174, 9.219], [5.55, 3.54, 6.96], [7.624, 6.31, 6.218], [2.782, 4.7, 5.076], [0.541, 5.459, 0.4], [6.385, 7.005, 0.524], [3.007, 1.293, 7.661], [7.977, 2.584, 7.707], [9.505, 4.919, 7.65], [10.807, 2.223, 7.994], [5.462, 8.418, 3.392], [3.449, 6.104, 10.817], [4.19, 1.438, 2.186], [10.506, 2.266, 2.776], [2.579, 3.941, 8.066], [9.45, 0.575, 9.716], [9.097, 7.22, 1.669], [0.551, 1.298, 5.227], [6.963, 5.395, 8.814], [9.493, 3.184, 10.176], [8.859, 0.055, 6.541], [1.501, 7.715, 2.178], [0.809, 1.999, 10.449], [0.924, 6.323, 8.714], [2.882, 8.722, 7.374], [0.204, 3.966, 5.721], [0.723, 8.083, 10.519], [5.321, 8.824, 6.33], [9.409, 6.601, 9.946], [3.339, 2.174, 4.591], [6.551, 9.888, 0.076], [3.248, 2.703, 0.125], [5.966, 0.924, 7.036], [10.288, 7.296, 6.432], [8.985, 9.78, 1.171], [1.534, 4.21, 2.396], [8.232, 8.71, 8.82], [1.333, 10.743, 1.776], [4.802, 6.849, 8.129]], "Si": [[4.678, 1.727, 3.692], [4.998, 9.744, 10.552], [8.759, 5.885, 2.505], [6.397, 2.347, 7.727], [3.666, 5.934, 4.495], [0.147, 6.576, 10.137], [4.444, 8.355, 7.665], [10.32, 1.93, 9.524]], "Zn": [[5.095, 7.495, 1.815], [2.407, 2.456, 9.286], [2.531, 7.706, 0.413], [8.492, 9.832, 3.025], [9.359, 10.156, 8.311], [5.942, 5.49, 7.056], [4.606, 0.544, 8.479], [1.122, 7.892, 7.542], [2.668, 0.939, 0.977], [1.473, 8.468, 3.963], [8.309, 4.077, 9.002], [5.889, 4.638, 2.747], [8.044, 0.4, 0.241], [0.432, 0.49, 3.398], [0.7, 6.016, 2.41]]}}, "structure_relaxed_by_dft": {"cubic_cell_side_angstrom": 10.84, "positions_angstrom": {"In": [[6.579, 7.327, 4.739], [8.159, 2.526, 3.006], [9.309, 5.202, 5.477], [9.781, 9.147, 5.64], [0.668, 4.457, 7.663], [5.361, 5.81, 10.031], [6.97, 10.801, 5.477], [8.0, 8.127, 0.018], [10.671, 3.486, 1.074], [5.373, 2.183, 0.468], [0.067, 9.087, 1.417], [3.591, 3.18, 6.408], [4.113, 9.316, 4.642], [1.294, 3.124, 4.177], [3.231, 4.508, 1.189], [8.65, 6.852, 7.959], [9.555, 2.076, 6.173], [1.72, 0.098, 6.547]], "O": [[5.069, 5.92, 5.277], [4.9, 9.348, 8.902], [7.875, 8.961, 4.717], [8.821, 4.391, 1.821], [2.244, 10.071, 4.726], [5.82, 2.876, 3.627], [7.299, 1.852, 1.189], [5.182, 0.339, 4.411], [4.225, 0.34, 10.484], [4.093, 8.77, 0.646], [7.289, 5.901, 3.265], [10.527, 9.42, 3.686], [8.486, 3.346, 4.904], [8.163, 0.654, 3.884], [5.38, 4.278, 0.867], [9.98, 5.915, 3.611], [4.089, 5.715, 2.883], [2.893, 7.348, 4.687], [0.259, 9.692, 7.337], [5.759, 2.204, 9.213], [5.556, 3.513, 6.92], [7.607, 6.296, 6.207], [2.765, 4.684, 5.071], [0.555, 5.446, 0.394], [6.359, 7.011, 0.514], [3.012, 1.299, 7.629], [7.979, 2.569, 7.698], [9.496, 4.905, 7.637], [10.812, 2.201, 7.963], [5.439, 8.412, 3.395], [3.435, 6.096, 10.771], [4.187, 1.404, 2.173], [10.479, 2.251, 2.766], [2.589, 3.943, 8.045], [9.432, 0.58, 9.696], [9.085, 7.221, 1.661], [0.533, 1.296, 5.214], [6.959, 5.383, 8.804], [9.518, 3.188, 10.146], [8.838, 0.054, 6.521], [1.507, 7.691, 2.176], [0.834, 1.972, 10.428], [0.93, 6.313, 8.688], [2.884, 8.711, 7.366], [0.199, 3.961, 5.702], [0.715, 8.077, 10.497], [5.325, 8.801, 6.319], [9.391, 6.589, 9.928], [3.313, 2.168, 4.565], [6.535, 9.885, 0.087], [3.245, 2.711, 0.135], [5.974, 0.897, 7.054], [10.27, 7.274, 6.408], [8.964, 9.768, 1.159], [1.539, 4.19, 2.395], [8.199, 8.694, 8.793], [1.323, 10.706, 1.762], [4.796, 6.814, 8.104]], "Si": [[4.659, 1.717, 3.681], [4.982, 9.724, 10.539], [8.742, 5.882, 2.493], [6.395, 2.336, 7.723], [3.647, 5.92, 4.492], [0.154, 6.564, 10.11], [4.444, 8.326, 7.654], [10.326, 1.917, 9.499]], "Zn": [[5.074, 7.469, 1.828], [2.429, 2.457, 9.266], [2.524, 7.701, 0.398], [8.446, 9.821, 3.007], [9.321, 10.145, 8.291], [5.94, 5.461, 7.035], [4.594, 0.529, 8.46], [1.124, 7.882, 7.515], [2.649, 0.932, 0.963], [1.46, 8.445, 3.963], [8.304, 4.071, 9.001], [5.869, 4.636, 2.759], [8.028, 0.414, 0.237], [0.438, 0.478, 3.389], [0.715, 5.993, 2.425]]}}, "run_times": ["r²SCAN response to a field in our DFT code, 4 runs (99 to 101 atoms): 25 to 31 s each on one H100."]}